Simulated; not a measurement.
{"formula": "Cd2PtPuO6", "space_group": "C2/m", "property": "electric field gradients and quadrupole couplings", "method": {"name": "r²SCAN+U (U = 1 eV on Pu)", "program": "dft", "known_error": "In our tests on 74 crystals, none a known magnet or with a U, 83 quadrupole couplings lay typically 10% from the measured ones, but small ones can be far off, and in four salts with nearly degenerate d orbitals Fe's Mössbauer splittings were mostly 1.6 to 3 times too large."}, "notes": ["The gradients are for atoms at rest. Vzz is the tensor's principal value of largest size. A coupling is the size of eQVzz/h, for the isotope's tabulated quadrupole moment Q (Stone, IAEA, INDC(NDS)-0833, 2021). A site's number counts its element's sites in the structure's order.", "Spin–orbit coupling is left out, which can move the gradients at and beside Pt and Pu. In our tests it moved some heavy elements' by next to nothing, and Bi's in Bi₂Se₃ by over half.", "The gradients are those of the magnetic state, whose order, uneven filling of the orbitals or slight distortion can give a site a gradient or an asymmetry that the structure's symmetry forbids. Where it makes a site's atoms differ, the largest is given. An NQR line leaves out the hyperfine field of that order, which would split it.", "The remaining notes are on the crystal's structure and ground state.", "The magnetic orders were compared without spin–orbit coupling, which is strong on Pt, and can change which is lowest.", "r²SCAN+U can choose the wrong magnetic order, or give one to a crystal that really has none."], "caution": "Some of these results are doubtful; see the notes after them.", "structure": {"cell": {"a": 11.283, "b": 5.639, "c": 5.157, "beta": 118.64}, "sites": [["Cd", "4i", 0.2487, 0, 0.6844], ["Pt", "2a", 0, 0, 0], ["Pu", "2d", 0, 0.5, 0.5], ["O", "4i", 0.329, 0, 0.1604], ["O", "8j", 0.0942, 0.2327, 0.32]], "relaxed_in": "r²SCAN+U (U = 1 eV on Pu)", "starting_structure": "a calculated one from the Alexandria database"}, "values": {"sites": {"Cd": {"Vzz_1e21_V_per_m2": -9.87, "asymmetry": 0.79}, "Pt": {"Vzz_1e21_V_per_m2": null}, "Pu": {"Vzz_1e21_V_per_m2": null}, "O1": {"Vzz_1e21_V_per_m2": 5.45, "asymmetry": 0.18, "Vzz_axis": "at 15° to its shortest bond (to Pu)", "isotope": "17O", "quadrupole_coupling_size_MHz": 3.38, "highest_NQR_line_MHz": 1.01}, "O2": {"Vzz_1e21_V_per_m2": 5.76, "asymmetry": 0.49, "Vzz_axis": "towards a neighbouring Pt", "isotope": "17O", "quadrupole_coupling_size_MHz": 3.57, "highest_NQR_line_MHz": 1.03}}}, "ground_state": {"method": "r²SCAN+U", "program": "dft", "energy_above_hull_meV_per_atom": 186, "magnetic_order": "ferrimagnetic", "kind_of_order_is_decided_in_this_method": false}, "notes_on_the_results": {"notes": ["In 10²¹ V/m², Vzz comes out as +26.4 (asymmetry 0.65) at Pt. That isn't given as a value, since it's what is left of large parts that cancel, on which our codes have disagreed.", "In 10²¹ V/m², Vzz comes out as +58.3 (asymmetry 0.73) at Pu. That isn't given as a value, since the f shell may be partly filled, and this calculation can't be relied on for which of its orbitals are filled.", "By Löwdin's projections, O1's p orbital along the axis of Vzz holds 1.50 electrons, and the two across it 1.62 each on average; O2's p orbital along the axis of Vzz holds 1.57 electrons, and the two across it 1.72 each on average. These counts move charge from anions to cations, so they compare only between sites with like neighbours, and to about 0.03 electron. In our tests an imbalance of under 0.2 electron followed the gradient poorly.", "At Cd, a coarser mesh of k-points may change the gradient by up to a quarter, or by 0.04 × 10²¹ V/m² where it is small.", "The remaining notes are on the crystal's structure and ground state.", "The ground state's moments on plutonium are the spins alone, without the orbital moments that spin–orbit coupling brings. The real moments on plutonium, and their order, may be quite different, or they may vanish.", "The magnetic order is undecided, since the lowest states are too close to rank with confidence.", "The electrons with a U may settle in several states, and this is the lowest that a search found in this cell.", "The crystal comes out as a metal with its U, which suits insulators: a U favours moments, and an order of charges or orbitals that would open a gap can be missed.", "Spin–orbit coupling takes the ground state's density of states at the Fermi level from 0.23 to 0.31 per eV per atom."]}, "run_times": {"this_property": ["r²SCAN+U single point with electric field gradients, 2 runs (10 atoms, spin-polarised): 76 s (1,512 k-points) and 3.3 min (2,880 k-points) on 16 vCPUs (Intel Xeon).", "r²SCAN+U single point (10 atoms, 768 k-points, spin-polarised): 76 s on 16 vCPUs (Intel Xeon).", "Together these used 93 vCPU-minutes."]}}